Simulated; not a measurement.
{"material": "amorphous Zr₆₅Ta₂₉La₆ oxide", "family": "amorphous high-κ oxides", "design": {"base": "Zr", "second": "Ta", "second_percent": 29, "third": "La", "third_percent": 6, "fourth": null, "fourth_percent": 0, "nitrogen": 0}, "nominal_atomic_percent": {"La": 1.93, "O": 67.9, "Ta": 9.31, "Zr": 20.87}, "method": "One cell of this glass, which learned potentials quenched from the melt and DFT then relaxed. One cell's values scatter about the glass's. Springs kept the hot anions from pairing. So fast a quench leaves more disorder than a real glass has, and the composition may really crystallise or unmix. VASP then calculated the cells in r²SCAN+rVV10 at one k-point, without spin. A cell counts as relaxed if no force is over 0.15 eV/Å. A learned potential proposes how the ions follow a strain or a field, and directions in which it slides are pinned. That can leave one cell's modulus a fifth too high. The moduli are Voigt's averages, an upper bound. Neighbours are counted within 1.32 times the cation's usual distance to its three nearest anions, and their means are over the cations. The mean bond length averages each kind of bond's median. The formation energy is from the elements' crystals and molecules, whose runs had their own cutoff and k-meshes, with no correction. The electrons' responses are plain r²SCAN's. The spectrum is of independent electrons on a finer mesh, with the empty bands raised by HSE06's shift. Tauc's line is fitted where α is 30,000 to 200,000 per cm, and no gap is given where it ends well below the cells' lowest transitions. The index is at 633 nm, from ε∞ in a finite field, with that spectrum's dispersion.", "check_against_measurements": {"summary": "Against measurements on dense films and bulk glasses of oxides and oxynitrides, this method's mean error, and its root-mean-square error in a change, were: density 1% low and 5% (45 cases); Young's modulus 18% low and 21% (29 cases); index 1% high and 3% (34 cases); dielectric constant κ 3% low and 37% (76 cases); Tauc gap 13% low and 23% (31 cases, and 1 with no value). Over amorphous materials of all sorts, they were 1% high and 2% for 50 bond lengths, and 1% high and 13% for 53 coordination numbers. No formation energy or thermal conductivity was compared.", "properties": {"density": {"bar": "met", "least_change_taken_as_resolved": "12%"}, "Young's modulus": {"bar": "missed, with an error in a change of 21% (23% among films), against a bar of 11% and 64% for predicting no change", "least_change_taken_as_resolved": "26%"}, "refractive index": {"bar": "missed, with an error in a change of 4.1% among films, against a bar of 3.5% and 19% for predicting no change", "least_change_taken_as_resolved": "7%"}, "dielectric constant κ": {"bar": "missed, with an error in a change of 37% (45% among films), against a bar of 15% and 90% for predicting no change", "least_change_taken_as_resolved": "57%"}, "Tauc gap": {"bar": "missed, with an error in a change of 23%, against a bar of 9% and 39% for predicting no change", "least_change_taken_as_resolved": "26%"}, "mean bond length": {"bar": "missed, with an error in a change of 2.7% among films, against a bar of 2% and 22% for predicting no change", "least_change_taken_as_resolved": "4%"}, "mean coordination number": {"bar": "missed, with an error in a change of 13% (15% among films), against a bar of 10% and 69% for predicting no change", "least_change_taken_as_resolved": "17%"}}}, "known_limit": "In the comparison with measurements, five of nine films with much La or Zr had a calculated κ of 1.6 to 1.8 times the measured one, though two of LaLuO₃ had a third too little. So a rise in κ that comes from adding either may not be real.", "atoms_in_the_cell": {"La": 2, "O": 70, "Ta": 10, "Zr": 21}, "density_g_per_cm3": 6.441, "youngs_modulus_gpa": 126.823, "mean_coordination": 6.515, "mean_bond_length_angstrom": 2.12, "formation_energy_ev_per_atom": -3.471, "static_dielectric_constant": 22.419, "refractive_index": 2.175, "tauc_gap_ev": 4.801, "bulk_modulus_gpa": 100.295, "shear_modulus_gpa": 49.185, "electronic_dielectric_constant": 4.561, "hse06_gap_between_levels_at_gamma_ev": 4.943, "failures": [], "structure_from_the_learned_potential": {"cubic_cell_side_angstrom": 11.052, "positions_angstrom": {"La": [[10.775, 0.247, 1.274], [5.173, 4.81, 3.396]], "O": [[10.38, 9.771, 8.306], [8.394, 0.48, 8.432], [10.468, 5.557, 3.659], [2.744, 4.266, 7.121], [0.379, 4.149, 0.348], [4.818, 4.637, 0.347], [8.619, 5.825, 5.501], [10.598, 7.692, 9.96], [9.342, 2.039, 0.652], [9.833, 3.365, 2.813], [4.229, 8.606, 7.346], [6.798, 5.991, 1.769], [10.963, 4.346, 5.984], [6.179, 1.691, 9.577], [6.975, 3.375, 0.701], [4.82, 2.347, 7.485], [5.468, 4.234, 5.79], [3.146, 8.89, 4.654], [8.531, 5.193, 10.384], [4.259, 0.278, 10.49], [4.438, 6.388, 8.33], [8.841, 2.896, 8.914], [4.399, 6.761, 2.298], [6.262, 6.986, 4.26], [1.619, 8.927, 7.434], [4.767, 9.424, 1.478], [2.474, 8.33, 1.494], [4.374, 8.521, 9.946], [1.938, 9.346, 9.931], [9.398, 6.778, 1.108], [3.229, 2.867, 10.158], [9.487, 10.911, 5.81], [0.84, 0.992, 10.002], [1.42, 6.527, 7.572], [1.409, 2.262, 1.404], [3.673, 11.003, 3.453], [4.009, 2.635, 4.236], [1.66, 10.999, 6.017], [9.069, 10.634, 10.793], [11.051, 1.427, 7.189], [6.215, 9.886, 8.322], [10.23, 5.657, 8.406], [6.542, 9.799, 3.356], [6.522, 1.386, 3.653], [0.729, 6.248, 1.625], [6.782, 7.025, 7.165], [4.36, 1.909, 1.757], [9.051, 0.6, 3.03], [6.365, 4.484, 8.943], [3.063, 11.033, 8.125], [9.614, 2.32, 5.08], [8.864, 7.906, 3.806], [1.13, 2.545, 4.037], [2.294, 10.783, 1.369], [7.309, 8.605, 0.979], [9.346, 8.016, 6.66], [0.801, 8.311, 3.582], [10.313, 9.029, 1.579], [6.796, 0.936, 0.965], [7.975, 8.377, 9.09], [7.343, 9.339, 5.803], [7.579, 3.893, 3.74], [2.255, 6.365, 10.286], [4.656, 0.093, 6.127], [6.278, 6.867, 10.176], [8.287, 3.723, 6.552], [0.748, 3.559, 8.945], [2.665, 4.599, 2.417], [7.202, 1.153, 6.107], [1.004, 10.991, 3.445]], "Ta": [[0.955, 4.678, 7.438], [1.434, 2.694, 10.504], [3.34, 9.79, 0.055], [5.906, 7.916, 8.622], [2.236, 9.479, 3.047], [3.256, 9.861, 6.299], [7.713, 7.434, 5.382], [9.267, 4.212, 4.653], [6.643, 5.277, 0.076], [10.364, 7.435, 2.716]], "Zr": [[6.084, 7.98, 2.357], [0.989, 10.927, 8.172], [0.642, 4.19, 2.463], [2.79, 6.26, 1.164], [8.982, 1.86, 7.055], [7.828, 10.967, 4.53], [2.814, 7.661, 8.795], [4.98, 0.476, 8.416], [8.357, 9.73, 7.571], [8.918, 8.662, 10.996], [0.143, 0.981, 5.064], [5.098, 2.53, 0.045], [10.815, 7.782, 7.918], [5.399, 2.077, 5.543], [8.11, 1.337, 10.298], [8.11, 2.351, 2.293], [8.29, 4.709, 8.307], [4.736, 4.47, 7.597], [5.48, 0.124, 2.274], [10.472, 5.839, 10.728], [2.684, 1.663, 3.001]]}}, "structure_relaxed_by_dft": {"cubic_cell_side_angstrom": 10.972, "positions_angstrom": {"La": [[10.76, 0.24, 1.24], [5.052, 4.849, 3.392]], "O": [[10.295, 9.637, 8.309], [8.506, 0.518, 8.416], [10.322, 5.471, 3.902], [2.454, 3.913, 7.174], [0.654, 4.436, 0.585], [4.748, 4.561, 0.375], [8.388, 5.619, 5.717], [10.556, 7.458, 9.814], [9.384, 2.124, 0.607], [9.675, 3.43, 2.813], [4.22, 8.494, 7.252], [6.796, 5.882, 1.736], [10.45, 3.974, 6.161], [6.175, 1.668, 9.438], [6.998, 3.328, 0.51], [4.902, 2.346, 7.278], [5.28, 4.492, 5.83], [3.188, 8.774, 4.541], [8.305, 5.32, 10.059], [4.216, 0.37, 10.371], [4.291, 6.314, 8.259], [8.711, 3.054, 8.718], [4.388, 6.74, 2.158], [6.2, 6.964, 4.177], [1.58, 8.774, 7.371], [4.838, 9.399, 1.374], [2.478, 8.333, 1.474], [4.28, 8.531, 9.79], [1.836, 9.414, 9.856], [9.714, 6.394, 1.138], [3.177, 2.939, 10.028], [9.526, 10.739, 5.759], [0.836, 1.145, 9.905], [1.348, 6.308, 7.489], [1.38, 2.282, 1.469], [3.681, 0.007, 3.449], [4.24, 2.62, 4.291], [1.639, 10.857, 5.988], [9.0, 10.594, 10.732], [0.064, 1.477, 7.165], [6.206, 9.823, 8.229], [9.95, 5.646, 8.119], [6.615, 9.687, 3.247], [6.601, 1.305, 3.673], [1.082, 6.28, 2.376], [6.736, 6.841, 7.166], [4.381, 1.93, 1.757], [9.037, 0.554, 2.9], [6.163, 4.451, 8.831], [3.083, 10.903, 8.032], [9.356, 2.164, 4.951], [8.8, 7.701, 3.775], [1.155, 2.685, 4.147], [2.32, 10.771, 1.354], [7.471, 8.356, 0.919], [9.248, 7.985, 6.514], [0.687, 8.527, 3.618], [10.286, 8.854, 1.474], [6.787, 0.955, 0.964], [7.91, 8.304, 8.958], [7.24, 9.204, 5.731], [7.312, 3.743, 3.763], [2.244, 6.401, 10.269], [4.7, 0.009, 6.052], [6.079, 6.871, 10.134], [7.685, 3.427, 6.373], [0.473, 3.879, 9.22], [2.77, 4.374, 2.503], [7.211, 0.884, 6.208], [1.088, 0.147, 3.422]], "Ta": [[0.723, 4.509, 7.441], [1.432, 2.792, 10.583], [3.314, 9.781, 0.019], [5.84, 7.874, 8.537], [2.232, 9.474, 3.025], [3.306, 9.783, 6.185], [7.656, 7.351, 5.315], [9.059, 4.103, 4.634], [6.537, 5.241, 0.02], [10.385, 7.346, 2.694]], "Zr": [[6.115, 7.908, 2.239], [1.021, 10.807, 8.157], [0.668, 4.231, 2.695], [2.747, 6.156, 1.208], [8.955, 1.898, 7.039], [7.873, 10.818, 4.467], [2.74, 7.594, 8.717], [4.994, 0.504, 8.207], [8.295, 9.729, 7.465], [8.988, 8.622, 10.772], [0.183, 0.998, 5.063], [5.06, 2.475, 10.965], [10.709, 7.687, 7.761], [5.872, 2.391, 5.488], [8.095, 1.457, 10.181], [8.055, 2.292, 2.234], [7.936, 4.853, 7.893], [4.459, 4.396, 7.585], [5.46, 0.129, 2.304], [10.284, 5.535, 10.345], [2.783, 1.826, 3.096]]}}, "run_times": ["melt and quench on the learned potential PET-MAD-S 1.6 (with VASP's single points, to correct its pressure), 6 runs (97 to 103 atoms): 6,310 to 9,721 s each on 4 vCPUs (AMD EPYC).", "r²SCAN+rVV10 relaxation in VASP, 6 runs (97 to 103 atoms): 1,111 to 4,047 s each on 16 vCPUs (AMD EPYC, Intel Xeon).", "r²SCAN response to a field in VASP, 4 runs (97 to 103 atoms): 1,891 to 4,291 s each on 16 vCPUs (AMD EPYC, Intel Xeon).", "r²SCAN+rVV10 force constants in VASP, 4 runs (97 to 103 atoms): 681 to 1,149 s each on 16 vCPUs (AMD EPYC, Intel Xeon).", "r²SCAN+rVV10 elastic constants in VASP, 6 runs (97 to 103 atoms): 666 to 3,543 s each on 16 vCPUs (AMD EPYC, Intel Xeon).", "HSE06 levels in VASP, 4 runs (97 to 103 atoms): 261 to 406 s each on 16 vCPUs (AMD EPYC, Intel Xeon).", "r²SCAN optical spectrum in VASP, 4 runs (97 to 103 atoms): 1,055 to 1,449 s each on 16 vCPUs (AMD EPYC).", "r²SCAN response to a field in VASP (again, by damped steps, as the Born charges had missed their sum rule) (97 atoms): 2,878 s on 16 vCPUs (Intel Xeon)."]}